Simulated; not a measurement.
{"material": "amorphous Al₂SiO₅", "defect": "interstitial O", "method": "These results are calculated by density functional theory, in the hybrid HSE06 unless a key names another functional. The film is modelled by 6 periodic cells, with no surface, which were chosen from 8 for a low energy, a wide gap and few dangling bonds. First the learned potential PET-MAD-S 1.6 quenched them from the melt at about 70 K/ps, with springs to keep hot anions from pairing. r²SCAN then aged each by keeping whichever of over 100 local disturbances lowered it, and r²SCAN+rVV10 relaxed it to zero stress. Plain r²SCAN then relaxed its atoms once more. Each site is a random hollow of a cell. The film only relaxes about the defect, and isn't melted or annealed with it. The search can move the defect by a bond or more, and to another place at each charge. Our plane-wave PAW DFT code relaxed each charge at fixed volume and spin, first in r²SCAN (500 eV) from distorted starts and from the neighbouring charges' structures, and then in HSE06 (450 eV) from the best of those, at the k-point (¼, ¼, ¼), with Γ too for the band edges. Spin–orbit coupling and zero-point motion are left out. Charged cells have Kumagai and Oba's correction, and vertical levels that of Gake et al., both in our own code, with the film's dielectric constants from perturbation theory in r²SCAN, at Γ in one to three of its cells. A carrier that is trapped away from the defect gets a point charge of its own, even in a neutral cell. Where such a neutral has one pair and no spin, the defect's point charge is shifted by the dipole of the ions' moves. With a distant carrier the correction is rough, and can be off by more than the error stated below.", "known_error": "In our tests, mostly on vacancies, H and main-group guests in oxides and nitrides, a site's thermodynamic level in HSE06 moved by 0.05 eV in VASP at the same structures (root mean square), by 0.2 in a cell four times as large, and by 0.2 with 60% more starts, which moved a mean of six sites by 0.1. Most hardly moved, and a few by 1 eV or more. Those starts moved HSE06's vertical levels by 0.4 eV, and formation energies in both HSE06 and r²SCAN by 0.2, apart from two sites in Si₃N₄. Where we compared them, HSE06's gaps of such cells lay from about 1.5 eV under measured ones (SiO₂ and AlN) to about 1 over (Nb₂O₅), so whether a level near an edge is in a real film's gap isn't settled.", "check_against_measurements": "In HSE06, eleven vertical levels in amorphous oxides were 0.9 eV from measured absorption, photoemission and detrapping energies (root mean square), which misses our bar of 0.6, though an absorption also has the attraction that these leave out. The error in a change was 1.2 eV, against 2.1 for predicting none. HSE06's thermodynamic levels in two silicate glasses failed against redox potentials in melts: under 80% of pairs were in order, and changes were worse than predicting none. A melt compensates each charge and these cells don't, and the errors follow the defect's charge, by about 1 eV for each unit.", "warnings": ["Some of these results are doubtful; see the notes after them."], "definitions": "A level is the Fermi level at which two relaxed charges are equal in energy, whatever barrier lies between them. A vertical level keeps the atoms of its first charge, and has no attraction between electron and hole. Each method's edges are its own highest filled and lowest empty levels of the same cell with nothing added. They can be tail states, and they and the film's own traps can lie on the miscoordinated atoms that a fast quench leaves. U is the level at which a charge gains an electron less that at which it loses one. It is given only at sites where every carrier is on or beside the defect, so its mean needn't be the difference of the mean levels. A carrier counts as spread if under about half of it lies in a sphere of 15 atoms' volume. So small a cell can't hold a shallow, hydrogen-like state. A state with no unpaired electron is spin-restricted. Some vertical levels' final states were also tried with two unpaired electrons, of parallel or opposed spins, and the lowest that is on or beside the defect counts. Each method has its own state of each charge, which is the lowest that it found before any correction, except that one with a spread carrier has to be 0.7 eV lower to count, and one with a carrier trapped elsewhere 0.5 eV. Charges that weren't tried can be lower, as the film itself can trap further carriers. A bond is any contact within 0.45 Å of the covalent radii's sum that no third atom bridges at over 80°. But two cations, or two anions, that have two N or O neighbours in common count as bonded only if they share a filled orbital near the gap. Formation energies have the Fermi level at the method's own valence edge, and exchange atoms with O₂ molecules. They leave out what the glass itself gained, where undoing the defect shows a gain. An atom's spin or share is that in its Voronoi cell. Where a state lists contacts between the film's cations, two that have an N or O neighbour in common appear only if they share a filled orbital near the gap. A real bond can be missing from that list.", "charges_tried": ["+1", "0", "−1", "−2"], "site": "5 of 6", "place_angstrom": [2.5, 10.56, 10.91], "the_host_cells_atoms_by_number_of_bonds_in_r2scan": {"Al": {"4": 16, "5": 10, "6": 2}, "O": {"2": 27, "3": 42, "4": 1}, "Si": {"4": 12, "5": 2}}, "structure_before_relaxing_made_from_the_r2scan_host": {"lattice_angstrom": [[11.009, -0.311, -0.228], [-0.307, 11.011, 0.206], [-0.23, 0.211, 10.823]], "positions_angstrom": {"Al1": [6.0, 6.7, 10.81], "Al2": [8.06, 6.81, 1.91], "Al3": [0.37, 4.8, 1.29], "Al4": [4.64, 6.06, 7.25], "Al5": [0.9, 2.07, 6.9], "Al6": [4.63, 9.27, 8.98], "Al7": [7.12, 8.75, 8.77], "Al8": [1.11, 8.43, 4.56], "Al9": [6.62, 0.71, 7.56], "Al10": [6.3, 3.85, 6.67], "Al11": [0.59, 6.85, 8.9], "Al12": [0.05, 7.91, 0.75], "Al13": [3.4, 9.08, 6.55], "Al14": [-0.31, 6.62, 5.74], "Al15": [2.68, 6.53, 0.57], "Al16": [4.84, 7.39, 2.57], "Al17": [1.22, 1.0, 9.64], "Al18": [4.71, 1.25, 10.15], "Al19": [0.21, 3.63, 4.38], "Al20": [6.1, 2.86, 4.04], "Al21": [9.0, 5.83, 9.9], "Al22": [4.12, 9.52, 1.2], "Al23": [1.09, 2.27, 1.63], "Al24": [0.47, 10.27, 6.88], "Al25": [3.29, 3.5, 5.77], "Al26": [4.14, 1.19, 2.29], "Al27": [9.71, 8.65, 3.17], "Al28": [2.98, 5.96, 4.7], "O29": [5.08, 4.39, 8.02], "O30": [6.64, 10.28, 4.28], "O31": [3.37, 5.22, 1.55], "O32": [9.57, 10.31, 3.63], "O33": [1.33, 3.64, 0.29], "O34": [3.64, 7.84, 1.3], "O35": [0.73, 3.86, 2.71], "O36": [11.27, 4.82, 8.83], "O37": [3.42, 10.2, 7.92], "O38": [9.53, 7.81, 12.54], "O39": [-0.74, 7.38, 10.05], "O40": [7.59, 7.9, 7.38], "O41": [7.44, 3.87, 5.0], "O42": [5.1, 1.23, 8.37], "O43": [0.92, 9.38, 3.14], "O44": [0.21, 7.14, 7.27], "O45": [4.15, 7.03, 4.07], "O46": [3.03, 1.08, 9.53], "O47": [4.92, 1.11, 3.83], "O48": [6.05, 10.01, 8.21], "O49": [10.23, 1.93, 3.92], "O50": [1.41, 6.71, 4.77], "O51": [5.23, 3.67, 2.74], "O52": [3.39, 5.31, 6.29], "O53": [10.36, 1.86, 0.96], "O54": [8.44, 0.55, 7.99], "O55": [6.32, 5.76, 6.58], "O56": [4.77, 2.99, 10.34], "O57": [8.71, 6.09, 5.76], "O58": [4.83, 5.66, 10.19], "O59": [2.82, 4.45, 9.2], "O60": [7.4, 10.8, 1.78], "O61": [1.57, 0.4, 7.8], "O62": [1.4, 3.33, 5.67], "O63": [1.69, 9.21, 6.05], "O64": [8.33, 5.56, 3.1], "O65": [8.27, 5.51, 8.35], "O66": [9.5, 4.51, 11.1], "O67": [4.2, 7.79, 7.51], "O68": [3.07, 4.32, 4.02], "O69": [7.25, 2.01, 3.01], "O70": [2.05, 7.24, 9.79], "O71": [1.07, 2.61, 8.75], "O72": [1.05, 0.82, 2.86], "O73": [1.0, 6.44, 1.28], "O74": [7.39, 2.65, 7.45], "O75": [6.27, 0.85, 5.9], "O76": [1.58, 0.84, 0.61], "O77": [9.24, 2.78, 9.27], "O78": [4.27, 9.83, 5.28], "O79": [5.08, 3.29, 5.51], "O80": [5.79, 8.08, 9.75], "O81": [0.28, 11.6, 5.72], "O82": [7.87, 8.38, 2.93], "O83": [10.21, 4.68, 4.69], "O84": [-0.73, 11.54, 9.81], "O85": [3.08, 2.0, 6.83], "O86": [10.14, 2.19, 6.81], "O87": [8.45, 9.37, 9.63], "O88": [7.81, 2.2, 0.4], "O89": [6.2, 6.7, 1.74], "O90": [7.98, 6.28, 0.12], "O91": [10.38, 7.8, 4.56], "O92": [9.98, 9.68, 7.44], "O93": [5.42, 9.14, 2.36], "O94": [0.95, 9.41, 0.73], "O95": [3.01, 2.53, 2.1], "O96": [3.02, 10.62, 2.09], "O97": [5.51, 1.0, 1.14], "O98": [4.38, 10.29, 10.47], "Si99": [3.69, 4.0, 2.53], "Si100": [7.77, 6.37, 7.09], "Si101": [7.14, 1.33, 1.6], "Si102": [8.93, 2.17, 7.82], "Si103": [6.91, 9.68, 2.84], "Si104": [8.55, 4.94, 4.53], "Si105": [4.4, 4.27, 9.52], "Si106": [9.3, 10.37, 8.72], "Si107": [1.29, 10.52, 1.91], "Si108": [3.41, 0.83, 7.93], "Si109": [1.3, 4.02, 9.49], "Si110": [9.34, 2.64, 0.05], "Si111": [5.34, 10.96, 4.97], "Si112": [10.85, 0.48, 3.82], "O113": [2.5, 10.56, 10.91]}}, "gap_in_hse06_ev": 5.68, "gap_in_r2scan_ev": 4.56, "levels": [{"charges": "+1/0", "above_valence_edge_in_hse06_ev": 1.37, "below_conduction_edge_in_hse06_ev": 4.31, "above_valence_edge_in_r2scan_ev": 0.45}, {"charges": "0/−1", "above_valence_edge_in_hse06_ev": 2.47, "below_conduction_edge_in_hse06_ev": 3.21, "above_valence_edge_in_r2scan_ev": 1.43}, {"charges": "−1/−2", "above_valence_edge_in_hse06_ev": 2.23, "below_conduction_edge_in_hse06_ev": 3.45, "above_valence_edge_in_r2scan_ev": 1.47}, {"charges": "0/−2", "above_valence_edge_in_hse06_ev": 2.35, "below_conduction_edge_in_hse06_ev": 3.33, "above_valence_edge_in_r2scan_ev": 1.45}], "vertical_levels": [{"from_charge": "+1", "to_charge": "0", "above_valence_edge_in_hse06_ev": 3.47, "below_conduction_edge_in_hse06_ev": 2.21}, {"from_charge": "0", "to_charge": "+1", "above_valence_edge_in_hse06_ev": -0.51, "below_conduction_edge_in_hse06_ev": 6.2, "notes_on_hse06": ["Here it lies within the valence band."]}, {"from_charge": "−1", "to_charge": "0", "above_valence_edge_in_hse06_ev": -0.07, "below_conduction_edge_in_hse06_ev": 5.75, "notes_on_hse06": ["Here it lies within the valence band."]}, {"from_charge": "−1", "to_charge": "−2", "above_valence_edge_in_hse06_ev": 5.03, "below_conduction_edge_in_hse06_ev": 0.65}, {"from_charge": "−2", "to_charge": "−1", "above_valence_edge_in_hse06_ev": 0.55, "below_conduction_edge_in_hse06_ev": 5.13}], "u_by_charge_in_hse06_ev": {"0": 1.1, "−1": -0.24}, "states_in_hse06": [{"charge": "+1", "unpaired_electrons": 1, "carriers": "on or beside the defect", "lowest_of_the_charges_tried_at_fermi_levels": "below 1.37 eV", "formation_energy_in_hse06_ev": -0.56, "formation_energy_in_r2scan_ev": 0.2, "correction_included_in_hse06_ev": 0.32, "bonds_of_the_added_O": "O at 1.29, Al at 2.03 Å", "O_atoms_that_moved_over_1.2_angstrom_and_may_have_moved_the_defect": 1, "new_bonds_between_anions": ["O70–O113 at 1.29 Å"], "atoms_with_most_spin": [{"atom": "O113", "spin": 0.49}, {"atom": "O70", "spin": 0.48, "from_the_added_atom_angstrom": 1.3, "bonds": "O at 1.29, Al at 1.89 Å"}], "unpaired_electrons_tried_in_either_method": [1, 3], "starts": {"HSE06": 1, "r²SCAN": 34}, "largest_force_ev_per_angstrom": 0.042, "relaxed_positions_of_atoms_that_moved_over_0.15_angstrom": {"Al1": [5.86, 6.75, 10.92], "Al10": [6.53, 3.78, 6.43], "Al11": [0.19, 6.86, 8.76], "Al14": [-0.32, 6.59, 5.59], "Al15": [2.97, 6.44, 0.72], "Al16": [4.92, 7.51, 2.77], "Al18": [4.65, 1.45, 10.18], "O29": [5.16, 5.1, 8.59], "O31": [3.04, 5.17, 1.88], "O34": [3.66, 7.85, 1.52], "O39": [-0.88, 7.42, 10.04], "O40": [7.45, 7.82, 7.35], "O44": [0.05, 7.11, 7.13], "O45": [4.25, 6.99, 4.23], "O55": [6.37, 5.59, 6.58], "O56": [4.54, 3.2, 10.38], "O58": [4.32, 5.9, 10.8], "O59": [2.66, 4.77, 9.28], "O68": [3.07, 4.26, 4.19], "O70": [1.74, 7.92, 9.02], "O73": [1.14, 6.46, 0.89], "O90": [7.83, 6.21, 0.14], "Si99": [3.59, 3.93, 2.68], "Si105": [4.2, 4.6, 9.77], "O113": [2.71, 7.8, 9.87]}}, {"charge": "0", "unpaired_electrons": 0, "carriers": "on or beside the defect", "lowest_of_the_charges_tried_at_fermi_levels": "above 1.37 eV and below 2.35 eV", "formation_energy_in_hse06_ev": 0.82, "formation_energy_in_r2scan_ev": 0.65, "bonds_of_the_added_O": "O at 1.46, Al at 1.91 Å", "O_atoms_that_moved_over_1.2_angstrom_and_may_have_moved_the_defect": 1, "new_bonds_between_anions": ["O70–O113 at 1.46 Å"], "other_minima": [{"uncorrected_energy_over_this_in_hse06_ev": 0.15, "unpaired_electrons": 0}], "unpaired_electrons_tried_in_either_method": [0, 2], "starts": {"HSE06": 3, "r²SCAN": 26}, "largest_force_ev_per_angstrom": 0.034, "relaxed_positions_of_atoms_that_moved_over_0.15_angstrom": {"Al6": [4.41, 9.21, 9.04], "Al15": [2.94, 6.38, 0.53], "O29": [5.16, 4.66, 8.19], "O31": [3.29, 5.13, 1.68], "O37": [3.45, 10.32, 7.81], "O58": [4.53, 5.76, 10.46], "O70": [2.23, 7.22, 9.65], "O73": [1.15, 6.41, 1.08], "O113": [2.7, 8.6, 9.61]}}, {"charge": "−1", "unpaired_electrons": 1, "carriers": "on or beside the defect", "formation_energy_in_hse06_ev": 3.29, "formation_energy_in_r2scan_ev": 2.08, "correction_included_in_hse06_ev": 0.21, "bonds_of_the_added_O": "Al at 1.82, Al at 1.84 Å", "O_atoms_that_moved_over_1.2_angstrom_and_may_have_moved_the_defect": 1, "atoms_with_most_spin": [{"atom": "O113", "spin": 0.72}, {"atom": "O98", "spin": 0.16, "from_the_added_atom_angstrom": 2.2, "bonds": "Al at 1.81, Al at 1.82, Al at 1.87 Å"}, {"atom": "O70", "spin": 0.13, "from_the_added_atom_angstrom": 2.4, "bonds": "Al at 1.72, Al at 1.74 Å"}], "other_minima": [{"uncorrected_energy_over_this_in_hse06_ev": 0.19, "unpaired_electrons": 1}], "unpaired_electrons_tried_in_either_method": [1], "starts": {"HSE06": 2, "r²SCAN": 28}, "largest_force_ev_per_angstrom": 0.036, "relaxed_positions_of_atoms_that_moved_over_0.15_angstrom": {"Al6": [4.6, 9.41, 9.1], "Al22": [4.01, 9.41, 0.92], "O34": [3.55, 7.76, 1.48], "O37": [3.54, 10.33, 7.81], "O70": [1.98, 7.1, 9.87], "O94": [0.81, 9.4, 0.77], "O97": [5.52, 1.2, 1.19], "O98": [4.75, 10.58, 10.55], "O113": [3.1, 9.18, 10.1]}}, {"charge": "−2", "unpaired_electrons": 0, "lowest_of_the_charges_tried_at_fermi_levels": "above 2.35 eV", "formation_energy_in_hse06_ev": 5.52, "formation_energy_in_r2scan_ev": 3.55, "correction_included_in_hse06_ev": 0.85, "bonds_of_the_added_O": "Si at 1.82, Al at 1.82, Al at 1.96 Å", "O_atoms_that_moved_over_1.2_angstrom_and_may_have_moved_the_defect": 2, "other_minima": [{"uncorrected_energy_over_this_in_hse06_ev": 0.37, "unpaired_electrons": 0}], "unpaired_electrons_tried_in_either_method": [0], "starts": {"HSE06": 2, "r²SCAN": 14}, "largest_force_ev_per_angstrom": 0.05, "relaxed_positions_of_atoms_that_moved_over_0.15_angstrom": {"Al4": [4.64, 6.05, 7.51], "Al12": [0.09, 8.06, 0.89], "Al16": [4.88, 7.48, 2.45], "Al22": [3.43, 9.41, 0.89], "Al27": [9.73, 8.69, 2.92], "O29": [4.91, 4.04, 7.85], "O31": [3.4, 5.1, 1.38], "O32": [9.66, 10.2, 3.88], "O34": [3.73, 7.7, 1.12], "O38": [9.54, 7.36, 12.57], "O39": [-0.65, 7.49, 10.1], "O43": [1.51, 9.33, 3.19], "O55": [6.32, 5.66, 6.82], "O58": [4.98, 5.71, 9.57], "O64": [8.11, 5.5, 3.13], "O65": [8.45, 5.57, 8.36], "O70": [2.11, 7.13, 9.68], "O82": [7.91, 8.43, 2.67], "O89": [6.15, 6.61, 1.62], "O91": [10.44, 7.77, 4.37], "O94": [-0.39, 9.71, 1.71], "O96": [3.01, 10.75, 1.96], "O98": [4.22, 10.28, 10.44], "Si105": [4.4, 4.16, 9.38], "Si107": [1.18, 10.41, 1.92], "O113": [1.4, 9.44, 11.44]}}], "notes_on_the_results": {"warnings": ["HSE06 often shares a hole between two O in silica, as at five of our six sites of Al there, where spin resonance finds it on one."]}}